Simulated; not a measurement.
{"formula": "Ca2MnS3", "space_group": "Pnma", "property": "effective masses", "method": {"name": "r²SCAN without spin–orbit coupling or phonons, as the bare bands' conductivity masses, averaged over each edge's carriers at 300 K", "program": "The DFT code and BoltzTraP2 26.3.1", "known_error": "We have no test on magnets or on bands as narrow as its holes', whose masses depend strongly on the functional, and whose real carriers often hop as small polarons."}, "notes": ["A carrier's mass is the harmonic mean over directions.", "The distance to the next band is the least at one k-point, among the states within 0.1 eV of the edge.", "The masses are averaged over magnetic domains.", "The moments are held in their order, which a real crystal may have lost at 300 K. Another order, even of nearly the same energy, can halve or double a heavy mass.", "The remaining notes are on the crystal's structure and ground state.", "r²SCAN can choose the wrong magnetic order, or give one to a crystal that really has none."], "caution": "Some of these results are doubtful; see the notes after them.", "values": {"electron_mass_mₑ": 0.79, "electron_masses_by_direction_mₑ": {"along b": 0.56, "along a": 0.83, "along c": 1.3}, "electron_density_of_states_mass_mₑ": 0.78, "effective_density_of_conduction_states_at_300_K_per_cm3": 1.7e+19, "distance_to_the_next_conduction_band_of_its_spin_eV": 0.03, "hole_mass_mₑ": 7.4, "hole_masses_by_direction_mₑ": {"along b": 6.2, "along a": 6.7, "along c": 11}, "hole_density_of_states_mass_mₑ": 8.6, "effective_density_of_valence_states_at_300_K_per_cm3": 6.3e+20, "distance_to_the_next_valence_band_of_its_spin_eV": 0.0}, "structure": {"cell": {"a": 8.354, "b": 3.895, "c": 15.954}, "sites": [["Ca", "4c", 0.1035, 0.25, 0.2201], ["Ca", "4c", 0.2041, 0.25, 0.9493], ["Mn", "4c", 0.0978, 0.25, 0.6215], ["S", "4c", 0.0579, 0.25, 0.4018], ["S", "4c", 0.1545, 0.25, 0.7693], ["S", "4c", 0.3652, 0.25, 0.5716]], "relaxed_in": "r²SCAN", "starting_structure": "a calculated one from the Alexandria database"}, "ground_state": {"method": "r²SCAN", "program": "dft", "energy_above_hull_meV_per_atom": 90, "magnetic_order": "antiferromagnetic"}, "notes_on_the_results": {"notes": ["Two bands of one spin meet at the valence top, to within 5 meV.", "HSE06 puts a band edge in another valley, so the masses may differ from these.", "The magnetic cell is twice as large as the crystal's primitive cell. That folds the bands, so the next band can be the same one, brought from another wavevector.", "The remaining notes are on the crystal's structure and ground state.", "Without a U, the gap in r²SCAN of a compound with moments on an open d shell can be several times too narrow."]}, "run_times": {"this_property": ["r²SCAN single point with band energies, 10 runs (48 atoms, 48 k-points, spin-polarised): from 52 s (bands at 1 k-point) to 6.2 min (bands at 160 k-points) on 16 vCPUs (AMD EPYC), summing to 36 min.", "BoltzTraP2, band interpolation and Boltzmann transport (48 atoms, 28 bands, 424 irreducible k-points): 18 s on 4 vCPUs (AMD EPYC).", "Together these used 9.7 vCPU-hours."]}}